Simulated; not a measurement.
{"title": "HF turning OH into H₂O, with H₂O as the proton's relay, on hydroxylated monoclinic HfO₂(-111), with 2.3 terminal OH, 2.3 bridging OH and 2.3 H₂O per nm²", "sort": "an anion's removal by an acid", "process": "chemical etching, by neutral molecules or atoms in a vacuum, with no ions, light or solvent", "equation": "*Hf + *OH + HF(g) + H₂O(g) → *Hf–F + H₂O(g) + H₂O(g)", "notation": "A star marks an atom that is bound to the rest of the solid, a dot a dangling bond, and (g) one molecule or atom in the gas.", "surface": "hydroxylated monoclinic HfO₂(-111), with 2.3 terminal OH, 2.3 bridging OH and 2.3 H₂O per nm².", "molecules": ["HF, hydrogen fluoride", "H₂O, water"], "series": [{"series": "A molecule parts over two of the surface's atoms (the proton's relay: H₂O; the surface: hydroxylated monoclinic HfO₂(-111), with 2.3 terminal OH, 2.3 bridging OH and 2.3 H₂O per nm²; the atoms to which its halves are drawn: Hf and OH)", "what_changes": "the etchant", "here": "HF"}, {"series": "A molecule parts over two of the surface's atoms (the etchant: HF; the surface: hydroxylated monoclinic HfO₂(-111), with 2.3 terminal OH, 2.3 bridging OH and 2.3 H₂O per nm²; the atoms to which its halves are drawn: Hf and OH)", "what_changes": "the proton's relay", "here": "H₂O"}, {"series": "A molecule parts over two of the surface's atoms (the etchant: HF; the proton's relay: H₂O; the atoms to which its halves are drawn: a cation and OH)", "what_changes": "the surface and its site", "here": "hydroxylated monoclinic HfO₂(-111), with 2.3 terminal OH, 2.3 bridging OH and 2.3 H₂O per nm²; Hf and OH"}], "method": {"slab": "The slab was cut from the bulk crystal, with 3 trilayers, of which the lowest is held. Water was partly split on it, at places that were sought with the learned potential PET-MAD and ranked in r²SCAN+rVV10. Its back has the same ending, which is held too. For this record DFT relaxed all but the 54 held atoms of the slab's 144 (Hf₃₆H₂₄O₈₄), in a periodic cell of 11.87 by 12.09 Å at 114° (1.31 nm²) that is 27.5 Å high.", "dft": "Plane-wave PAW DFT, with a cutoff of 570 eV (around which the plane waves fade out), the Γ point alone, Gaussian smearing of 0.01 eV and a dipole correction. Each gas is one molecule in a box, at the same cutoff. Structures were converged on r²SCAN+rVV10's own forces, to 0.03 eV/Å unless a doubt says otherwise, by our optimiser, in which a learned potential only chooses the next point. Each energy is then a single point with a search for lower electronic states, magnetic ones included. The values in HSE06-D3(BJ), rev-vdW-DF2, RPBE and ωB97M-V are such single points on r²SCAN+rVV10's structures, and not those methods' own minima or saddles. RPBE has no dispersion term, so can put a state that dispersion binds, as it does a large adsorbed molecule, far too high.", "search": "Paths were searched with the potential PET-MAD (PET-MAD-S 1.6, learned from r²SCAN without spin), with D3(BJ) added. From 5 choices of reacting atoms it relaxed 200 poses with the bonds half made, tried to climb from 35 of them to saddles, and drove the bonds from 16 other starts, and found 19 paths, repeats included. The choices were of these sorts: over two bonded atoms; over two atoms that aren't bonded. One of the lowest paths was then tried in DFT. A lower path, or another reaction altogether, may exist. Any barrier between the gas and the path's start wasn't searched for in DFT. Beside those counts, a second search from 40 new starts, with another learned potential, offered DFT two further paths. The lowest product was also sought by a second search, from new starts.", "zero_point_terms": "They are harmonic, from the vibrations of 16 atoms at and around the reacting bonds, with all the others held."}, "known_errors": ["This sort of step hasn't been checked against measurements. Where 17 saddles from the same search were set against experiments, mostly for small molecules on silicon and metals, r²SCAN+rVV10's energy from the gas was off by 0.38 eV on average (70% of their mean size), and too low in 16.", "In a random 44 steps with a whole barrier, a harder search from another seed moved that by a mean 0.04 eV (3%), and lowered no highest saddle by over 0.05 eV, but in two it found only a barrier 0.3 or 0.5 eV (5 or 48%) higher. Of eight with a partial or stray path, it lowered one by 1.05 eV (75% of those barriers' mean). Of 11 with no barrier, it gave a saddle in one. ", "Energies are electronic ones, extrapolated to no smearing, with no zero-point, thermal or entropy terms and no spin–orbit coupling. They hold for this slab and coverage, and the slab's size wasn't varied for this case."], "reacting_bonds": {"mechanism_searched": "The molecule's F goes to Hf. Its H goes to OH, which leaves as H₂O. The proton goes by way of H₂O, which takes it and gives up one of its own.", "site_and_mechanism": "over two atoms that aren't bonded", "bonds_to_form": ["Hf115–F145", "O147–H146", "O130–H148"], "bonds_to_break": ["F145–H146", "O147–H148"], "bonds_free_to_break_or_stay": ["O130–Hf103"]}, "outcome": "No barrier was found along this path. DFT followed it downhill to the reacted state. It starts 0.72 eV below the reactants apart, with the gas's nearest atom 2.4 Å from one of the surface's. The gas can also stay whole, as the adsorbed complex, and the barrier from that is unknown. The step's largest rise is from the path's end to the products apart.", "values": [{"quantity": "barrier from the path's start to its end", "definition": "No saddle was found, in r²SCAN+rVV10. The other methods didn't test that.", "eV": {"r²SCAN+rVV10": 0.0}}, {"quantity": "largest rise", "definition": "Each method's own largest rise from one state to a later one, between the reactants and the products, among the states that it calculated. In r²SCAN+rVV10 it's from the path's end to the products apart. In r²SCAN+rVV10 its surface after the step lies 0.17 eV above the lowest product found, so a better way to the gas may need up to that much less.", "eV": {"r²SCAN+rVV10": 1.96, "HSE06-D3(BJ)": 1.82, "rev-vdW-DF2": 1.71, "RPBE": 0.73, "ωB97M-V": 1.85}, "agreement": "The slab's 4 methods with dispersion span 0.25 eV, or 13% of r²SCAN+rVV10's value.", "zero_point_term_to_add_eV": {"r²SCAN+rVV10": -0.22}}, {"quantity": "adsorption energy", "definition": "The energy of the adsorbed complex less that of the reactants apart. It's negative where the gas binds, before it reacts. Only places near the reacting sites were searched.", "eV": {"HSE06-D3(BJ)": -1.66, "rev-vdW-DF2": -1.58, "RPBE": -0.71, "ωB97M-V": -1.68}, "zero_point_term_to_add_eV": {"r²SCAN+rVV10": 0.17}}, {"quantity": "reaction energy", "definition": "The energy of the products apart less that of the reactants apart. It's negative where the step releases energy. The surface after was relaxed from this path's end, and may not be in its lowest form.", "eV": {"r²SCAN+rVV10": -0.33, "HSE06-D3(BJ)": -0.3, "rev-vdW-DF2": -0.29, "RPBE": -0.51, "ωB97M-V": -0.31}, "agreement": "The slab's 4 methods with dispersion agree on the sign, and span 0.04 eV, or 12% of r²SCAN+rVV10's value. RPBE, without dispersion, has the same sign as r²SCAN+rVV10.", "zero_point_term_to_add_eV": {"r²SCAN+rVV10": -0.01}}, {"quantity": "reaction energy to the lowest product found", "definition": "The same equation's energy, to the lowest product of a separate search over sites and conformers, which a learned potential proposed and DFT relaxed. No path to that product was calculated. This case's series take this value. Its route or site: over two bonded atoms. In it Hf103 is bonded to F145, O109, O97, O108, O94, O118 and O85; F145 is bonded to Hf103.", "eV": {"r²SCAN+rVV10": -0.5, "HSE06-D3(BJ)": -0.45, "rev-vdW-DF2": -0.46, "RPBE": -0.57, "ωB97M-V": -0.48}, "agreement": "The slab's 4 methods with dispersion agree on the sign, and span 0.05 eV, or 10% of r²SCAN+rVV10's value. RPBE, without dispersion, has the same sign as r²SCAN+rVV10."}, {"quantity": "reaction energy before anything leaves", "definition": "The energy of the path's end less that of the reactants apart.", "eV": {"r²SCAN+rVV10": -2.3, "HSE06-D3(BJ)": -2.12, "rev-vdW-DF2": -2.01, "RPBE": -1.24, "ωB97M-V": -2.16}, "agreement": "The slab's 4 methods with dispersion agree on the sign, and span 0.29 eV, or 13% of r²SCAN+rVV10's value. RPBE, without dispersion, has the same sign as r²SCAN+rVV10.", "zero_point_term_to_add_eV": {"r²SCAN+rVV10": 0.2}}, {"quantity": "desorption energy of what leaves", "definition": "The energy of the products apart less that of the path's end. It includes the surface's relaxation afterwards, and no barrier to it was searched for. In r²SCAN+rVV10 its surface after the step lies 0.17 eV above the lowest product found, so a better way to the gas may need up to that much less.", "eV": {"r²SCAN+rVV10": 1.96, "HSE06-D3(BJ)": 1.82, "rev-vdW-DF2": 1.71, "RPBE": 0.73, "ωB97M-V": 1.85}, "agreement": "The slab's 4 methods with dispersion agree on the sign, and span 0.25 eV, or 13% of r²SCAN+rVV10's value. RPBE, without dispersion, has the same sign as r²SCAN+rVV10.", "zero_point_term_to_add_eV": {"r²SCAN+rVV10": -0.22}}], "states": {"about": "All of these are r²SCAN+rVV10's, unless a key names another method. An atom's number is its place in the cell, and a bonded neighbour is any atom within about 1.3 times the sum of the covalent radii, which at a saddle can be a mere contact. Energies count from the surface before the step, with any arriving gas far away. Stiff vibrations are the harmonic ones above 1300 cm⁻¹, of the atoms around the reacting bonds alone. A slab's gap and edges are those of the whole thin slab at its k-points, surface states and underside included, so they aren't the material's own. Where a molecule has no bound empty level, its LUMO is a state of its box. The dipole is the whole cell's, and is positive where its positive end is on top.", "in_order": [{"state": "the surface before the step", "is": "a minimum", "lengths_Å": {"O130–Hf103": 2.09}, "stiff_vibrations_per_cm": [3608, 3831], "bonded_neighbours_Å": {"Hf103": "O109 2.06, O130 2.09, O97 2.11, O108 2.15, O118 2.18, O94 2.18, O85 2.26", "Hf115": "O92 1.98, O109 2.05, O95 2.11, O119 2.15, O125 2.16, O121 2.18", "O130": "H142 0.96, Hf103 2.09"}, "bader_charges_e": {"Hf103": 2.72, "Hf115": 2.72, "O130": -1.27}, "gap_eV": {"r²SCAN+rVV10": 4.85, "HSE06-D3(BJ)": 5.89}, "band_edges_from_the_vacuum_eV": {"r²SCAN+rVV10": {"highest_filled": -6.57, "lowest_empty": -1.72}, "HSE06-D3(BJ)": {"highest_filled": -7.28, "lowest_empty": -1.39}}, "dipole_e_Å": 0.0}, {"state": "the first arriving gas", "is": "a molecule of HF", "lengths_Å": {"F145–H146": 0.92}, "stiff_vibrations_per_cm": [4095], "bonded_neighbours_Å": {"F145": "H146 0.92", "H146": "F145 0.92"}, "bader_charges_e": {"F145": -0.72, "H146": 0.72}, "homo_lumo_gap_eV": {"r²SCAN+rVV10": 9.73, "HSE06-D3(BJ)": 10.74}}, {"state": "the second arriving gas", "is": "a molecule of H₂O", "lengths_Å": {"O147–H148": 0.96}, "stiff_vibrations_per_cm": [1643, 3811, 3912], "bonded_neighbours_Å": {"O147": "H148 0.96, H149 0.96", "H148": "O147 0.96"}, "bader_charges_e": {"O147": -1.14, "H148": 0.57}, "homo_lumo_gap_eV": {"r²SCAN+rVV10": 7.22, "HSE06-D3(BJ)": 7.97}}, {"state": "the adsorbed complex", "is": "a minimum off the path, the lowest that was found with the gas whole, which may lie at another site", "lengths_Å": {"O147–H146": 2.44, "F145–H146": 1.03, "O147–H148": 1.0, "O147–Hf115": 2.29, "H146–O121": 1.36}, "stiff_vibrations_per_cm": [1616, 2058, 3180, 3571, 3820, 3828], "bonded_neighbours_Å": {"Hf115": "O92 2.04, O109 2.04, O95 2.12, O119 2.15, O125 2.21, O147 2.29, O121 2.31", "O121": "Hf100 2.10, Hf112 2.17, Hf115 2.31", "F145": "H146 1.03", "H146": "F145 1.03", "O147": "H149 0.96, H148 1.00, Hf115 2.29", "H148": "O147 1.00"}, "bader_charges_e": {"Hf115": 2.75, "O121": -1.36, "F145": -0.77, "H146": 0.7, "O147": -1.26, "H148": 0.67, "sum over the atoms from the gas": -0.04}, "gap_eV": {"r²SCAN+rVV10": 4.86, "HSE06-D3(BJ)": 5.91}, "dipole_e_Å": -0.02, "other_bonds_since_the_reactants": "Hf115–O147 formed"}, {"state": "the path's start", "is": "no minimum, but the point from which DFT's free relaxation began, as the potential's search placed it", "energy_eV": -0.72, "lengths_Å": {"Hf115–F145": 4.5, "O147–H146": 1.63, "O130–H148": 2.37, "F145–H146": 0.95, "O147–H148": 0.97, "O130–Hf103": 2.12}}, {"state": "the path's end", "is": "a minimum", "energy_eV": -2.3, "lengths_Å": {"Hf115–F145": 2.07, "O147–H146": 1.01, "O130–H148": 0.99, "F145–H146": 1.48, "O147–H148": 1.69, "O130–Hf103": 2.28}, "stiff_vibrations_per_cm": [1584, 1664, 2860, 3331, 3751, 3864, 3871], "bonded_neighbours_Å": {"Hf103": "O109 2.04, O97 2.10, O108 2.14, O85 2.15, O94 2.17, O118 2.18, O130 2.28", "Hf115": "F145 2.07, O92 2.09, O109 2.10, O95 2.15, O119 2.16, O121 2.20, O125 2.22", "O130": "H142 0.97, H148 0.99, Hf103 2.28", "F145": "Hf115 2.07", "H146": "O147 1.01", "O147": "H149 0.96, H146 1.01", "H148": "O130 0.99"}, "bader_charges_e": {"Hf103": 2.73, "Hf115": 2.78, "O130": -1.27, "F145": -0.78, "H146": 0.68, "O147": -1.25, "H148": 0.66}, "gap_eV": {"r²SCAN+rVV10": 4.83, "HSE06-D3(BJ)": 5.75}, "dipole_e_Å": 0.42}, {"state": "the surface after the step", "is": "a minimum", "lengths_Å": {"Hf115–F145": 2.01}, "stiff_vibrations_per_cm": [3874], "bonded_neighbours_Å": {"Hf103": "O109 2.01, O85 2.07, O97 2.10, O118 2.10, O108 2.14, O94 2.16", "Hf115": "F145 2.01, O92 2.11, O109 2.12, O119 2.16, O121 2.18, O95 2.20, O125 2.21", "F145": "Hf115 2.01"}, "bader_charges_e": {"Hf103": 2.68, "Hf115": 2.78, "F145": -0.78}, "gap_eV": {"r²SCAN+rVV10": 4.86, "HSE06-D3(BJ)": 5.9}, "band_edges_from_the_vacuum_eV": {"r²SCAN+rVV10": {"highest_filled": -6.57, "lowest_empty": -1.72}, "HSE06-D3(BJ)": {"highest_filled": -7.3, "lowest_empty": -1.41}}, "dipole_e_Å": -0.02}, {"state": "the first leaving gas", "is": "a molecule of H₂O", "lengths_Å": {"O130–H148": 0.96}, "stiff_vibrations_per_cm": [1642, 3809, 3912], "bonded_neighbours_Å": {"O130": "H148 0.96, H142 0.96", "H148": "O130 0.96"}, "bader_charges_e": {"O130": -1.14, "H148": 0.57}, "homo_lumo_gap_eV": {"r²SCAN+rVV10": 7.22, "HSE06-D3(BJ)": 7.97}}, {"state": "the second leaving gas", "is": "a molecule of H₂O", "lengths_Å": {"O147–H146": 0.96}, "stiff_vibrations_per_cm": [1642, 3811, 3914], "bonded_neighbours_Å": {"H146": "O147 0.96", "O147": "H149 0.96, H146 0.96"}, "bader_charges_e": {"H146": 0.57, "O147": -1.14}, "homo_lumo_gap_eV": {"r²SCAN+rVV10": 7.22, "HSE06-D3(BJ)": 7.97}}]}, "structures": {"about": "Positions in Å of the reacting groups and the atoms that hold them, with the vacuum along +z. The minima and saddles are r²SCAN+rVV10's. The slab is periodic in its plane, so two bonded atoms may be printed a cell apart.", "the path's start": "O85 1.63 5.61 12.59; O92 -0.23 2.69 13.63; O94 3.24 7.22 13.95; O95 -3.03 3.55 13.95; O97 2.44 3.69 14.20; Hf103 2.00 5.65 14.82; O108 0.90 7.50 14.84; O109 0.03 5.10 14.99; Hf115 -1.26 3.51 15.12; O118 4.04 5.31 15.50; O119 -2.22 1.63 15.47; O121 -2.38 5.31 15.64; O125 0.39 2.61 16.19; O130 1.76 5.52 16.93; H142 2.64 5.55 17.32; F145 -0.74 2.92 19.55; H146 -0.17 3.65 19.80; O147 0.85 4.89 20.07; H148 1.18 5.15 19.20; H149 1.63 4.65 20.59", "the path's end": "O85 1.62 5.62 12.62; O92 -0.21 2.71 13.68; O94 3.23 7.24 13.93; O95 -3.01 3.58 13.98; O97 2.45 3.69 14.18; Hf103 1.98 5.65 14.73; O108 0.91 7.49 14.92; O109 0.06 5.11 15.15; Hf115 -1.30 3.52 15.28; O118 4.00 5.32 15.47; O119 -2.22 1.56 15.35; O121 -2.39 5.40 15.59; O125 0.46 2.49 16.17; O130 2.01 5.57 17.01; H142 2.88 5.23 17.27; F145 -1.72 3.44 17.30; H146 -0.79 4.29 18.08; O147 -0.09 4.89 18.50; H148 1.30 5.23 17.61; H149 -0.15 4.78 19.45"}, "run_times": ["search for the step's paths with the learned potential PET-MAD and D3(BJ) (149 atoms): 3,440 s on 16 vCPUs (Intel Xeon).", "starts for a second search with the learned potential PET-MAD and D3(BJ) (149 atoms): 323 s on 8 vCPUs (Intel Xeon).", "searches for saddles and their ends with a learned potential, and not DFT (149 atoms): 45 s on one shared H100.", "single points on a second search's paths with the learned potential PET-MAD and D3(BJ) (149 atoms): 386 s on 4 vCPUs (AMD EPYC).", "r²SCAN+rVV10 relaxation, with the learned potential PET-MAD choosing the steps, 14 runs (143 to 149 atoms): 51 to 278 s each on 16 vCPUs (AMD EPYC, Intel Xeon).", "r²SCAN+rVV10 single point, with a search for lower electronic states, 16 runs (143 to 149 atoms): 117 to 616 s each on 16 vCPUs (AMD EPYC, Intel Xeon).", "r²SCAN+rVV10 relaxation of a molecule in the DFT code, with the learned potential PET-MAD choosing the steps, 4 runs (2 to 3 atoms): 11 to 29 s each on 8 vCPUs (AMD EPYC).", "r²SCAN+rVV10 single point of a molecule in the DFT code, with a search for lower electronic states, 4 runs (2 to 3 atoms): 12 to 25 s each on 8 vCPUs (AMD EPYC).", "r²SCAN+rVV10 search for saddles and their ends in the DFT code, with the learned potential PET-MAD choosing the steps (149 atoms): 280 s on 16 vCPUs (AMD EPYC).", "search for the lowest product with the learned potential PET-MAD and D3(BJ), 2 runs (146 to 149 atoms): 398 to 460 s each on 16 vCPUs (AMD EPYC).", "first guesses at the step's saddles with the learned potential PET-MAD and D3(BJ) (146 atoms): 289 s on 16 vCPUs (Intel Xeon).", "relaxations with a learned potential, and not DFT (143 atoms): 19 s on one shared H100.", "checks of the proposed structures with the learned potential PET-MAD and D3(BJ) (146 atoms): 58 s on 8 vCPUs (Intel Xeon).", "relaxations with the learned potential PET-MAD and D3(BJ) (143 atoms): 77 s on 8 vCPUs (AMD EPYC).", "rev-vdW-DF2 single point, with a search for lower electronic states, 2 runs (143 to 144 atoms): 88 to 96 s each on 16 vCPUs (Intel Xeon).", "RPBE single point, with a search for lower electronic states, 2 runs (143 to 144 atoms): 44 to 59 s each on 16 vCPUs (AMD EPYC).", "HSE06-D3(BJ) single point, with a search for lower electronic states, 2 runs (143 to 144 atoms): 19 to 20 s each on one H200.", "ωB97M-V single point, with a search for lower electronic states, 2 runs (143 to 144 atoms): 52 to 54 s each on one H200.", "rev-vdW-DF2 single point of a molecule in the DFT code, with a search for lower electronic states, 4 runs (2 to 3 atoms): 9 to 19 s each on 8 vCPUs (AMD EPYC).", "RPBE single point of a molecule in the DFT code, with a search for lower electronic states, 4 runs (2 to 3 atoms): 6 to 10 s each on 8 vCPUs (AMD EPYC).", "HSE06-D3(BJ) single point of a molecule in the DFT code, with a search for lower electronic states, 4 runs (2 to 3 atoms): 12 to 21 s each on 8 vCPUs (AMD EPYC).", "ωB97M-V single point of a molecule in the DFT code, with a search for lower electronic states, 4 runs (2 to 3 atoms): 30 to 55 s each on 8 vCPUs (AMD EPYC, Intel Xeon).", "rev-vdW-DF2 single points on 3 structures in the DFT code, with a search for lower electronic states (149 atoms): 177 s on 16 vCPUs (AMD EPYC).", "RPBE single points on 3 structures in the DFT code, with a search for lower electronic states (149 atoms): 142 s on 16 vCPUs (AMD EPYC).", "HSE06-D3(BJ) single points on 3 structures in the DFT code, with a search for lower electronic states (149 atoms): 56 s on one H200.", "ωB97M-V single points on 3 structures in the DFT code, with a search for lower electronic states (149 atoms): 163 s on one H200.", "r²SCAN+rVV10 force constants by finite differences in the DFT code, 4 runs (143 to 149 atoms): 592 to 1,679 s each on 16 vCPUs (AMD EPYC, Intel Xeon).", "r²SCAN+rVV10 force constants by finite differences in the DFT code, 4 runs (2 to 3 atoms): 25 to 59 s each on 8 vCPUs (AMD EPYC, Intel Xeon)."]}